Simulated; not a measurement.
{"material": "amorphous SiO₂/largely crystalline HfO₂ with an oxide layer of 50% Ca and 50% Sn", "family": "dipole layers between amorphous silica and largely crystalline hafnia", "design": {"dopant": "Sn", "codopant": "Ca", "share": 50}, "added_cations_1e14_per_cm2": {"Ca": 3.63, "Sn": 3.63}, "method": "Learned potentials made this structure. NEP89 quenched the two films, and PET-MAD relaxed them, and then, with every mass set to 25 u, melted the middle of the stack at 5000 K, held it at 3200 K for 4.5 ps, cooled it to 1400 K in 9 ps and then to 100 K, and relaxed it. r²SCAN at 500 eV (PAW, Γ point, dipole correction) then relaxed it for up to 12 steps, towards 0.12 eV/Å. Atoms tagged 0 stayed where the potentials put them, and those tagged 2 moved as one body. The undoped stacks' and crystalline oxides' values were calculated beforehand in the DFT code, with the same PAW files. A threshold shift is the vacuum step of a blank, which is the same stack with a layer of HfO₂, less this stack's.", "check_against_measurements": "This method missed its check: for six elements, differences between mean shifts were 0.32 V off, where 0.25 was allowed and predicting no change gives 0.44. That supports a large change's direction, and not its size. The other quantities are unchecked. No measured shift was compared for Ca. No measured shift was compared for Sn.", "limits": "There is no silicon channel, gate metal or fixed charge, and the layer was put at the interface by hand. The potentials have no explicit long-range electrostatics. PET-MAD's energies favour large dipoles more than r²SCAN's do, so it probably exaggerates differences between layers. The slab's free faces can set its gap. The melt's height is fixed by an assumed volume for each oxide, which the added thickness mostly repeats.", "note": "This is one small glass. Its step scatters from glass to glass by 0.6 to 1.2 V, depending on the layer, so only the mean of many is a prediction. A state's shares are as the DFT code divides it among the atoms, and another division would give other shares.", "zero_of_the_shifts": "The blank only adds HfO₂ to HfO₂, which should shift nothing, yet its vacuum step lies 0.26 ± 0.05 V from that of the stack with no layer, for an unknown cause. So the zero of these shifts is unsure by about that much, and those from the blank were mostly more negative than the measured ones.", "threshold_shift_of_all_cells_V": {"mean": -0.522, "standard_error": 0.074, "cells": 123, "mean_from_the_stack_with_no_layer": -0.273}, "r2SCAN": {"vacuum_step_hafnia_less_silica_eV": 0.38, "slab_gap_eV": 2.685, "highest_filled_state_shares": {"O": 0.95, "Si": 0.0, "Hf": 0.05, "Sn": 0.0, "Ca": 0.0}, "lowest_empty_state_shares": {"O": 0.58, "Si": 0.03, "Hf": 0.11, "Sn": 0.26, "Ca": 0.02}, "threshold_shift_V": -1.61, "largest_force_left_eV_per_angstrom": 0.09, "dopants": {"Ca": {"effective_coordination_number": 5.35, "oxygen_bond_angstrom": 2.367, "share_of_its_oxygens_on_Si": 0.32, "share_of_its_oxygens_on_Hf": 0.73}, "Sn": {"effective_coordination_number": 4.86, "oxygen_bond_angstrom": 2.028, "share_of_its_oxygens_on_Si": 0.32, "share_of_its_oxygens_on_Hf": 0.74}}, "Si_O_Si_bridges": 42, "oxygens_on_one_Si": 12, "O_O_bonds": 0}, "structure_from_the_learned_potentials": {"cell_angstrom": [10.5, 10.5, 29.0], "elements": "O Si O O Si Si O O O O O Si O Si O Si O O Si O O O O Si Si O Si O Si O Si O O O Si Si O O Si O O O Si O Si O Si Si Si O O O Si Si O O O Si O O O O O O O Si O O O O O O O O O Hf Hf O O O O O O O O Hf O O O O O O O Hf O O O O O O Hf Hf O O O O Hf O Hf Hf O O O Hf Hf O O O O Hf O O O Hf O Hf O O O Hf Hf Hf O Hf O Hf O Hf Hf Hf Hf O O Hf O O Sn O Ca O O Sn O Sn O Sn O O Ca O Ca O Ca O", "tags": "10000011001001100010110110111100101010111001000100110000111000100000101021221112222212211222121221111221111112211112122111212222222222111122111111111111111111111111", "positions_angstrom": [[8.346, 9.421, 9.669], [5.124, 1.172, 6.242], [5.323, 3.706, 8.58], [8.865, 1.651, 5.945], [7.66, 2.62, 6.464], [10.136, 1.412, 6.915], [9.64, 3.257, 14.759], [4.04, 0.455, 10.237], [8.237, 4.099, 6.211], [4.528, 6.225, 8.586], [7.682, 7.026, 14.789], [8.641, 9.618, 8.072], [7.549, 8.554, 5.22], [5.357, 0.786, 11.066], [2.018, 1.522, 11.934], [0.167, 6.698, 8.606], [8.772, 8.165, 7.37], [3.753, 8.69, 9.047], [2.959, 10.047, 9.436], [9.89, 0.076, 7.793], [9.659, 3.943, 10.257], [7.868, 1.432, 16.823], [0.75, 8.021, 7.81], [6.901, 8.145, 15.647], [0.917, 0.517, 11.36], [2.434, 0.303, 8.106], [7.199, 8.776, 10.649], [7.779, 7.952, 11.882], [2.348, 4.033, 11.11], [3.473, 4.604, 10.106], [5.025, 7.752, 8.631], [9.002, 6.321, 5.402], [6.295, 1.833, 10.278], [10.246, 2.674, 7.944], [0.586, 0.032, 14.314], [6.013, 2.256, 8.777], [0.216, 10.376, 12.722], [3.163, 4.462, 7.183], [0.06, 2.742, 9.589], [1.124, 5.004, 11.633], [6.298, 9.983, 11.374], [3.552, 1.296, 5.862], [1.809, 5.321, 6.88], [5.078, 1.505, 12.462], [9.44, 5.14, 6.43], [1.423, 5.681, 8.433], [2.34, 0.419, 6.496], [10.104, 5.316, 11.088], [8.935, 7.883, 5.761], [7.305, 10.165, 7.347], [1.662, 9.891, 10.424], [1.53, 1.348, 14.584], [4.047, 4.688, 8.575], [1.264, 8.144, 6.261], [5.156, 1.198, 7.88], [0.493, 4.634, 6.16], [6.195, 7.92, 9.724], [8.25, 0.626, 15.489], [10.297, 1.348, 10.455], [9.471, 5.82, 7.907], [0.996, 1.225, 6.09], [10.416, 8.448, 5.357], [8.966, 5.39, 12.244], [2.024, 6.709, 6.014], [6.22, 2.295, 5.752], [6.49, 9.203, 6.299], [7.465, 2.416, 8.068], [5.609, 8.139, 7.155], [10.226, 6.683, 10.172], [2.268, 9.375, 5.973], [1.599, 3.087, 9.961], [5.518, 10.246, 5.564], [4.375, 5.04, 23.73], [6.532, 4.49, 13.567], [6.859, 10.289, 21.962], [8.334, 3.289, 23.349], [9.213, 8.305, 19.453], [6.036, 8.09, 19.781], [5.677, 4.896, 20.015], [1.609, 3.286, 21.963], [4.377, 8.538, 23.726], [6.856, 3.29, 21.966], [9.582, 3.298, 21.762], [4.377, 1.539, 23.727], [1.987, 2.193, 17.164], [5.744, 5.04, 22.256], [4.334, 10.291, 21.769], [7.606, 9.617, 15.451], [3.232, 3.786, 12.558], [1.609, 6.786, 21.965], [1.935, 1.534, 23.777], [9.629, 1.541, 23.715], [4.321, 1.714, 15.232], [0.496, 5.036, 22.248], [5.483, 0.109, 17.87], [7.189, 8.54, 23.778], [1.934, 5.034, 23.778], [8.221, 9.965, 19.214], [5.169, 2.724, 17.696], [1.266, 9.147, 14.933], [3.873, 1.243, 17.107], [0.499, 8.535, 22.246], [4.331, 6.791, 21.771], [8.406, 6.426, 19.434], [3.229, 6.694, 14.776], [3.016, 4.404, 18.698], [3.304, 1.644, 13.465], [9.841, 0.304, 15.308], [1.053, 8.662, 16.982], [0.499, 1.535, 22.245], [7.19, 1.538, 23.776], [5.267, 6.612, 12.738], [5.842, 1.663, 20.142], [7.242, 1.067, 18.764], [3.224, 5.517, 16.737], [1.935, 8.537, 23.777], [4.505, 6.654, 18.021], [6.858, 6.789, 21.967], [1.612, 10.287, 21.96], [4.658, 3.171, 19.59], [8.27, 2.678, 19.3], [3.223, 1.592, 19.263], [9.628, 5.041, 23.722], [9.045, 4.395, 18.97], [9.629, 8.538, 23.718], [8.335, 6.787, 23.35], [4.329, 3.294, 21.772], [9.582, 6.79, 21.761], [7.187, 5.039, 23.78], [3.08, 3.285, 23.356], [8.335, 10.288, 23.347], [5.746, 1.538, 22.255], [9.585, 10.29, 21.761], [3.082, 10.285, 23.353], [0.476, 4.764, 19.975], [4.434, 5.19, 13.758], [0.759, 1.574, 20.108], [6.482, 6.255, 18.735], [3.081, 6.785, 23.356], [5.747, 8.54, 22.255], [4.895, 8.733, 18.3], [7.488, 4.83, 17.688], [3.314, 8.905, 19.466], [2.008, 10.398, 19.808], [6.665, 7.815, 17.201], [3.614, 10.1, 13.504], [7.262, 6.344, 12.972], [7.566, 1.393, 14.242], [8.384, 3.133, 13.034], [5.478, 8.492, 14.917], [2.137, 4.362, 15.543], [3.466, 8.648, 14.808], [3.405, 9.477, 16.636], [0.704, 3.044, 15.834], [1.948, 6.969, 17.418], [1.424, 3.124, 19.013], [4.864, 4.903, 15.673], [0.615, 8.623, 20.119], [6.029, 10.349, 13.751], [9.791, 8.161, 17.602], [2.596, 6.702, 19.781], [10.439, 3.713, 17.655], [6.671, 3.51, 16.02], [1.242, 10.253, 18.038]]}, "structure_after_r2SCAN": {"cell_angstrom": [10.5, 10.5, 29.0], "elements": "O Si O O Si Si O O O O O Si O Si O Si O O Si O O O O Si Si O Si O Si O Si O O O Si Si O O Si O O O Si O Si O Si Si Si O O O Si Si O O O Si O O O O O O O Si O O O O O O O O O Hf Hf O O O O O O O O Hf O O O O O O O Hf O O O O O O Hf Hf O O O O Hf O Hf Hf O O O Hf Hf O O O O Hf O O O Hf O Hf O O O Hf Hf Hf O Hf O Hf O Hf Hf Hf Hf O O Hf O O Sn O Ca O O Sn O Sn O Sn O O Ca O Ca O Ca O", "tags": "10000011001001100010110110111100101010111001000100110000111000100000101021221112222212211222121221111221111112211112122111212222222222111122111111111111111111111111", "positions_angstrom": [[8.361, 9.421, 9.663], [5.124, 1.172, 6.242], [5.323, 3.706, 8.58], [8.865, 1.651, 5.945], [7.66, 2.62, 6.464], [10.136, 1.412, 6.915], [9.634, 3.011, 14.426], [4.028, 0.454, 10.211], [8.237, 4.099, 6.211], [4.528, 6.225, 8.586], [7.682, 6.899, 14.65], [8.641, 9.618, 8.072], [7.549, 8.554, 5.22], [5.36, 0.746, 11.035], [1.908, 1.464, 11.84], [0.167, 6.698, 8.606], [8.772, 8.165, 7.37], [3.753, 8.69, 9.047], [2.949, 10.034, 9.428], [9.89, 0.076, 7.793], [9.649, 3.926, 10.217], [7.752, 1.295, 16.556], [0.75, 8.021, 7.81], [6.832, 7.994, 15.467], [0.828, 0.445, 11.265], [2.434, 0.303, 8.106], [7.214, 8.75, 10.63], [7.798, 7.879, 11.816], [2.318, 3.967, 11.048], [3.445, 4.583, 10.076], [5.025, 7.752, 8.631], [9.002, 6.321, 5.402], [6.301, 1.815, 10.268], [10.246, 2.674, 7.944], [0.509, -0.168, 14.142], [6.013, 2.256, 8.777], [0.098, 10.253, 12.561], [3.163, 4.462, 7.183], [0.038, 2.718, 9.569], [1.119, 4.954, 11.581], [6.293, 9.945, 11.33], [3.552, 1.296, 5.862], [1.809, 5.321, 6.88], [5.04, 1.453, 12.416], [9.44, 5.14, 6.43], [1.423, 5.681, 8.433], [2.34, 0.419, 6.496], [10.102, 5.288, 11.061], [8.935, 7.883, 5.761], [7.305, 10.165, 7.347], [1.62, 9.838, 10.349], [1.484, 1.105, 14.444], [4.047, 4.688, 8.575], [1.264, 8.144, 6.261], [5.156, 1.198, 7.88], [0.493, 4.634, 6.16], [6.22, 7.91, 9.68], [8.203, 0.463, 15.264], [10.229, 1.318, 10.381], [9.471, 5.82, 7.907], [0.996, 1.225, 6.09], [10.416, 8.448, 5.357], [8.959, 5.336, 12.192], [2.024, 6.709, 6.014], [6.22, 2.295, 5.752], [6.49, 9.203, 6.299], [7.465, 2.416, 8.068], [5.609, 8.139, 7.155], [10.229, 6.673, 10.165], [2.268, 9.375, 5.973], [1.586, 3.042, 9.889], [5.518, 10.246, 5.564], [4.193, 4.818, 23.44], [6.512, 4.372, 13.4], [6.678, 10.066, 21.673], [8.152, 3.067, 23.06], [9.059, 8.116, 19.163], [5.88, 7.883, 19.546], [5.51, 4.689, 19.738], [1.428, 3.063, 21.674], [4.195, 8.315, 23.437], [6.675, 3.068, 21.677], [9.4, 3.075, 21.472], [4.196, 1.316, 23.437], [1.879, 2.034, 16.928], [5.563, 4.818, 21.967], [4.153, 10.069, 21.48], [7.491, 9.484, 15.293], [3.203, 3.649, 12.443], [1.428, 6.563, 21.676], [1.753, 1.311, 23.487], [9.448, 1.319, 23.426], [4.295, 1.457, 15.054], [0.314, 4.814, 21.959], [5.357, -0.112, 17.626], [7.007, 8.318, 23.488], [1.752, 4.811, 23.489], [8.074, 9.769, 18.883], [5.034, 2.497, 17.452], [1.186, 8.916, 14.662], [3.737, 0.996, 16.912], [0.317, 8.313, 21.957], [4.149, 6.569, 21.482], [8.289, 6.222, 19.14], [3.182, 6.52, 14.482], [2.872, 4.21, 18.422], [3.221, 1.511, 13.352], [9.783, 0.073, 15.165], [0.932, 8.45, 16.71], [0.318, 1.313, 21.956], [7.008, 1.316, 23.487], [5.286, 6.466, 12.484], [5.701, 1.454, 19.862], [7.1, 0.882, 18.489], [3.105, 5.302, 16.512], [1.753, 8.315, 23.488], [4.404, 6.444, 17.722], [6.677, 6.566, 21.678], [1.43, 10.064, 21.671], [4.511, 2.956, 19.339], [8.137, 2.479, 19.026], [3.085, 1.385, 19.013], [9.446, 4.819, 23.433], [8.915, 4.191, 18.705], [9.448, 8.315, 23.428], [8.154, 6.565, 23.061], [4.148, 3.072, 21.482], [9.4, 6.568, 21.472], [7.006, 4.816, 23.49], [2.898, 3.062, 23.066], [8.154, 10.065, 23.058], [5.565, 1.316, 21.966], [9.404, 10.067, 21.472], [2.9, 10.063, 23.063], [0.348, 4.554, 19.69], [4.413, 5.072, 13.538], [0.612, 1.348, 19.808], [6.358, 6.04, 18.499], [2.9, 6.563, 23.066], [5.566, 8.317, 21.965], [4.768, 8.514, 18.055], [7.344, 4.622, 17.433], [3.152, 8.682, 19.164], [1.849, 10.163, 19.551], [6.572, 7.631, 17.003], [3.526, 9.948, 13.257], [7.243, 6.241, 12.851], [7.584, 1.189, 13.966], [8.284, 2.986, 12.786], [5.414, 8.285, 14.69], [2.026, 4.189, 15.255], [3.392, 8.47, 14.542], [3.323, 9.27, 16.364], [0.617, 2.875, 15.598], [1.828, 6.753, 17.129], [1.279, 2.913, 18.758], [4.749, 4.682, 15.433], [0.46, 8.427, 19.812], [5.88, 10.282, 13.738], [9.667, 7.98, 17.321], [2.47, 6.473, 19.541], [10.292, 3.512, 17.374], [6.523, 3.292, 15.802], [1.185, 10.06, 17.726]]}, "run_times": ["melt and quench of 2 cells with the learned potential PET-MAD, 64 runs (164 atoms): 2,916 to 5,098 s each on 4 vCPUs (AMD EPYC, Intel Xeon).", "r²SCAN relaxation, 128 runs (164 atoms): 119 to 1,020 s each on 16 vCPUs (AMD EPYC, Intel Xeon).", "HSE06 single point, 2 runs (164 atoms): 821 to 843 s each on 16 vCPUs (Intel Xeon)."]}